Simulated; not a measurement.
{"material": "amorphous SiO₂/largely crystalline HfO₂ with an oxide layer of 75% Li and 25% Sr", "family": "dipole layers between amorphous silica and largely crystalline hafnia", "design": {"dopant": "Sr", "codopant": "Li", "share": 75}, "added_cations_1e14_per_cm2": {"Li": 5.44, "Sr": 1.81}, "method": "Learned potentials made this structure. NEP89 quenched the two films, and PET-MAD relaxed them, and then, with every mass set to 25 u, melted the middle of the stack at 5000 K, held it at 3200 K for 4.5 ps, cooled it to 1400 K in 9 ps and then to 100 K, and relaxed it. r²SCAN at 500 eV (PAW, Γ point, dipole correction) then relaxed it for up to 12 steps, towards 0.12 eV/Å. Atoms tagged 0 stayed where the potentials put them, and those tagged 2 moved as one body. The undoped stacks' and crystalline oxides' values were calculated beforehand in the DFT code, with the same PAW files. A threshold shift is the vacuum step of a blank, which is the same stack with a layer of HfO₂, less this stack's.", "check_against_measurements": "This method missed its check: for six elements, differences between mean shifts were 0.32 V off, where 0.25 was allowed and predicting no change gives 0.44. That supports a large change's direction, and not its size. The other quantities are unchecked. No measured shift was compared for Li. Measured with Sr alone, in other stacks: the most negative of five caps of unknown dose (Kirsch et al., Applied Physics Letters, 2008), whose shifts were 0.25 to 0.6 V in size (Sivasubramani et al., VLSI Symposium 2007).", "limits": "There is no silicon channel, gate metal or fixed charge, and the layer was put at the interface by hand. The potentials have no explicit long-range electrostatics. PET-MAD's energies favour large dipoles more than r²SCAN's do, so it probably exaggerates differences between layers. The slab's free faces can set its gap. The melt's height is fixed by an assumed volume for each oxide, which the added thickness mostly repeats.", "note": "This is one small glass. Its step scatters from glass to glass by 0.6 to 1.2 V, depending on the layer, so only the mean of many is a prediction. A state's shares are as the DFT code divides it among the atoms, and another division would give other shares.", "zero_of_the_shifts": "The blank only adds HfO₂ to HfO₂, which should shift nothing, yet its vacuum step lies 0.26 ± 0.05 V from that of the stack with no layer, for an unknown cause. So the zero of these shifts is unsure by about that much, and those from the blank were mostly more negative than the measured ones.", "threshold_shift_of_all_cells_V": {"mean": -1.035, "standard_error": 0.076, "cells": 128, "mean_from_the_stack_with_no_layer": -0.77}, "r2SCAN": {"vacuum_step_hafnia_less_silica_eV": -1.638, "slab_gap_eV": 2.862, "highest_filled_state_shares": {"O": 0.93, "Si": 0.04, "Hf": 0.0, "Li": 0.03, "Sr": 0.0}, "lowest_empty_state_shares": {"O": 0.42, "Si": 0.0, "Hf": 0.57, "Li": 0.01, "Sr": 0.0}, "threshold_shift_V": 0.754, "largest_force_left_eV_per_angstrom": 0.098, "dopants": {"Li": {"effective_coordination_number": 3.01, "oxygen_bond_angstrom": 1.935, "share_of_its_oxygens_on_Si": 0.53, "share_of_its_oxygens_on_Hf": 0.58}, "Sr": {"effective_coordination_number": 5.01, "oxygen_bond_angstrom": 2.471, "share_of_its_oxygens_on_Si": 0.44, "share_of_its_oxygens_on_Hf": 0.56}}, "Si_O_Si_bridges": 44, "oxygens_on_one_Si": 8, "O_O_bonds": 0}, "structure_from_the_learned_potentials": {"cell_angstrom": [10.5, 10.5, 28.0], "elements": "O Si O O O O Si O O O Si O O Si O O Si Si Si O O Si O O O Si Si O Si O O O Si O O Si Si O O Si O Si O Si O O O O Si Si O O Si O O Si O O Si O O O O O O O Si O O O Si O O O Hf O O O O O Hf O O Hf O O Hf O O O Hf O O O Hf O O O Hf O Hf O O O O O O O O O O O Hf O O Hf Hf Hf O O Hf O O Hf Hf Hf Hf Hf Hf Hf O O O Hf Hf Hf O O O O O O Hf O O O Li Li O Sr Li O O Li Sr Li Li", "tags": "0100100010110011011101001011001101001001100010000001001000010111011011111122122211121122122121122121112221121222221121222221212221111111211112121111111111111", "positions_angstrom": [[7.891, 5.193, 6.476], [9.369, 1.781, 10.49], [6.822, 0.282, 8.206], [1.609, 0.13, 8.157], [1.738, 1.766, 10.444], [0.536, 1.276, 6.035], [8.693, 3.921, 7.141], [8.406, 7.182, 8.178], [5.966, 9.081, 12.408], [0.491, 7.145, 8.07], [8.879, 4.618, 10.268], [7.833, 1.761, 10.016], [2.058, 3.404, 5.527], [9.74, 7.282, 9.116], [9.654, 6.079, 10.27], [7.007, 8.718, 10.052], [4.563, 2.6, 8.415], [2.27, 8.336, 12.385], [1.696, 9.048, 15.192], [7.399, 4.658, 10.906], [5.439, 8.671, 7.91], [9.902, 9.393, 11.356], [3.94, 5.146, 5.388], [1.858, 6.798, 5.797], [2.522, 4.436, 11.04], [4.308, 0.776, 6.086], [6.479, 5.278, 12.126], [2.101, 7.971, 13.996], [6.03, 9.64, 9.06], [7.02, 7.79, 6.004], [4.976, 0.952, 12.747], [2.706, 6.94, 11.713], [7.302, 1.797, 8.472], [9.878, 8.719, 9.877], [4.41, 7.724, 5.642], [0.564, 7.515, 6.474], [7.159, 8.329, 11.629], [9.622, 7.086, 5.846], [4.414, 2.258, 5.338], [2.828, 2.804, 11.08], [9.748, 0.531, 11.469], [1.221, 1.483, 8.959], [6.127, 2.892, 8.513], [3.434, 6.524, 6.124], [6.602, 4.478, 13.495], [3.928, 3.719, 7.461], [5.436, 10.142, 5.729], [4.317, 1.161, 7.678], [8.194, 6.815, 6.597], [3.628, 3.622, 5.872], [8.135, 2.38, 7.188], [3.369, 9.507, 12.162], [0.884, 2.815, 6.456], [3.536, 6.479, 7.734], [10.118, 1.442, 9.107], [1.424, 10.497, 6.535], [8.848, 4.271, 8.701], [2.868, 0.084, 5.798], [5.616, 8.594, 6.293], [9.666, 3.327, 11.008], [0.703, 9.109, 6.216], [7.019, 6.81, 12.109], [2.845, 2.41, 12.634], [5.019, 10.271, 10.202], [10.112, 3.799, 6.367], [4.008, 2.68, 9.942], [3.272, 5.448, 12.137], [1.507, 2.741, 7.972], [4.86, 5.312, 11.74], [0.832, 8.959, 11.988], [4.893, 10.162, 11.846], [2.959, 5.079, 13.674], [8.263, 9.148, 16.818], [8.392, 6.42, 16.937], [10.173, 0.698, 21.133], [8.426, 10.082, 20.846], [10.008, 1.03, 18.873], [6.674, 9.76, 22.658], [8.424, 7.359, 20.654], [8.421, 2.109, 20.646], [10.037, 5.073, 17.035], [2.663, 10.352, 15.067], [4.975, 3.753, 16.875], [4.922, 8.613, 22.235], [3.221, 3.51, 18.923], [0.103, 9.161, 15.358], [1.422, 8.615, 22.239], [1.422, 4.836, 20.848], [10.494, 4.944, 15.17], [4.922, 10.083, 20.843], [8.422, 3.36, 22.232], [6.63, 6.205, 18.964], [8.423, 4.834, 20.846], [10.093, 1.465, 15.487], [8.569, 7.731, 18.502], [3.174, 2.068, 22.602], [3.177, 7.319, 22.611], [2.312, 8.372, 16.557], [6.673, 5.948, 21.137], [1.43, 0.532, 17.313], [9.94, 0.067, 16.833], [3.273, 0.994, 18.952], [4.92, 4.835, 20.847], [6.669, 7.32, 22.606], [6.672, 2.068, 22.6], [4.962, 0.986, 16.979], [2.006, 3.303, 16.73], [4.919, 7.36, 20.651], [10.139, 6.292, 18.954], [4.92, 2.109, 20.646], [10.169, 2.066, 22.605], [1.422, 10.084, 20.846], [3.172, 0.698, 21.131], [1.419, 7.362, 20.656], [3.206, 8.781, 18.79], [8.448, 2.454, 18.548], [8.424, 8.612, 22.237], [3.209, 4.819, 17.439], [3.171, 9.761, 22.659], [1.419, 2.111, 20.649], [4.921, 3.36, 22.232], [10.174, 9.759, 22.662], [10.17, 7.317, 22.614], [1.485, 7.539, 18.487], [10.172, 5.95, 21.14], [1.456, 2.235, 18.439], [1.421, 3.362, 22.234], [6.674, 0.697, 21.131], [3.171, 5.95, 21.139], [6.62, 10.205, 17.456], [10.277, 3.501, 18.381], [3.238, 6.218, 19.005], [6.648, 3.54, 18.808], [6.618, 4.984, 17.376], [4.936, 7.611, 18.569], [4.935, 2.348, 18.543], [6.672, 4.508, 22.66], [5.029, 8.95, 16.9], [6.715, 8.737, 18.846], [6.599, 0.977, 19.046], [4.86, 6.262, 16.961], [10.172, 4.507, 22.662], [3.305, 10.21, 17.27], [3.17, 4.508, 22.662], [8.053, 1.178, 17.007], [10.354, 8.736, 18.251], [1.499, 5.985, 14.608], [4.194, 7.639, 15.769], [8.634, 8.794, 12.173], [4.867, 3.026, 14.025], [8.569, 2.43, 15.634], [8.252, 3.849, 16.866], [1.488, 5.979, 17.131], [3.062, 5.277, 8.868], [1.084, 2.931, 14.423], [9.042, 7.98, 15.501], [3.159, 0.602, 13.339]]}, "structure_after_r2SCAN": {"cell_angstrom": [10.5, 10.5, 28.0], "elements": "O Si O O O O Si O O O Si O O Si O O Si Si Si O O Si O O O Si Si O Si O O O Si O O Si Si O O Si O Si O Si O O O O Si Si O O Si O O Si O O Si O O O O O O O Si O O O Si O O O Hf O O O O O Hf O O Hf O O Hf O O O Hf O O O Hf O O O Hf O Hf O O O O O O O O O O O Hf O O Hf Hf Hf O O Hf O O Hf Hf Hf Hf Hf Hf Hf O O O Hf Hf Hf O O O O O O Hf O O O Li Li O Sr Li O O Li Sr Li Li", "tags": "0100100010110011011101001011001101001001100010000001001000010111011011111122122211121122122121122121112221121222221121222221212221111111211112121111111111111", "positions_angstrom": [[7.891, 5.193, 6.476], [9.351, 1.828, 10.492], [6.822, 0.282, 8.206], [1.609, 0.13, 8.157], [1.76, 1.888, 10.418], [0.536, 1.276, 6.035], [8.693, 3.921, 7.141], [8.406, 7.182, 8.178], [5.951, 9.262, 12.403], [0.491, 7.145, 8.07], [8.886, 4.666, 10.252], [7.823, 1.812, 10.017], [2.058, 3.404, 5.527], [9.74, 7.282, 9.116], [9.704, 6.097, 10.271], [6.952, 8.7, 10.076], [4.563, 2.6, 8.415], [2.334, 8.56, 12.06], [1.482, 9.655, 14.559], [7.412, 4.796, 10.88], [5.439, 8.671, 7.91], [9.842, 9.446, 11.274], [3.94, 5.146, 5.388], [1.858, 6.798, 5.797], [2.546, 4.682, 10.788], [4.308, 0.776, 6.086], [6.505, 5.334, 12.134], [2.12, 8.364, 13.682], [6.03, 9.64, 9.06], [7.02, 7.79, 6.004], [4.964, 1.183, 12.58], [2.898, 7.199, 11.418], [7.302, 1.797, 8.472], [9.722, 8.753, 9.816], [4.41, 7.724, 5.642], [0.564, 7.515, 6.474], [7.102, 8.392, 11.66], [9.622, 7.086, 5.846], [4.414, 2.258, 5.338], [2.816, 3.041, 10.933], [9.682, 0.566, 11.458], [1.221, 1.483, 8.959], [6.127, 2.892, 8.513], [3.434, 6.524, 6.124], [6.727, 4.481, 13.459], [3.928, 3.719, 7.461], [5.436, 10.142, 5.729], [4.317, 1.161, 7.678], [8.194, 6.815, 6.597], [3.628, 3.622, 5.872], [8.135, 2.38, 7.188], [3.373, 9.77, 11.872], [0.884, 2.815, 6.456], [3.536, 6.479, 7.734], [10.121, 1.458, 9.127], [1.424, 10.497, 6.535], [8.848, 4.271, 8.701], [2.868, 0.084, 5.798], [5.616, 8.594, 6.293], [9.658, 3.375, 11.024], [0.703, 9.109, 6.216], [6.918, 6.908, 12.229], [2.841, 2.808, 12.493], [5.088, 10.414, 10.125], [10.112, 3.799, 6.367], [4.036, 2.768, 9.921], [3.278, 5.68, 11.942], [1.507, 2.741, 7.972], [4.875, 5.329, 11.781], [0.859, 9.064, 11.665], [4.927, 10.361, 11.747], [2.758, 5.502, 13.439], [8.013, 9.977, 15.96], [8.125, 7.253, 16.096], [9.931, 1.574, 20.298], [8.183, 10.957, 20.011], [9.74, 1.866, 18.01], [6.431, 10.635, 21.823], [8.182, 8.234, 19.819], [8.178, 2.984, 19.812], [9.743, 5.885, 16.22], [2.469, 10.918, 14.388], [4.734, 4.569, 16.103], [4.68, 9.488, 21.4], [2.974, 4.38, 18.097], [-0.099, 9.854, 14.536], [1.179, 9.49, 21.404], [1.179, 5.711, 20.014], [10.176, 5.677, 14.369], [4.68, 10.958, 20.009], [8.18, 4.235, 21.398], [6.393, 7.066, 18.132], [8.181, 5.709, 20.012], [9.743, 2.223, 14.594], [8.305, 8.578, 17.65], [2.931, 2.942, 21.767], [2.935, 8.194, 21.776], [1.977, 9.186, 16.02], [6.43, 6.823, 20.303], [1.169, 1.383, 16.471], [9.669, 0.893, 15.971], [3.017, 1.863, 18.14], [4.678, 5.71, 20.012], [6.427, 8.195, 21.771], [6.429, 2.943, 21.766], [4.683, 1.833, 16.144], [1.778, 4.089, 15.925], [4.676, 8.235, 19.816], [9.886, 7.128, 18.128], [4.678, 2.984, 19.812], [9.926, 2.941, 21.77], [1.18, 10.959, 20.011], [2.93, 1.574, 20.297], [1.177, 8.237, 19.821], [3.011, 9.649, 18.094], [8.187, 3.276, 17.688], [8.182, 9.487, 21.402], [2.963, 5.647, 16.576], [2.929, 10.636, 21.824], [1.176, 2.986, 19.814], [4.679, 4.235, 21.398], [9.932, 10.634, 21.827], [9.927, 8.192, 21.78], [1.19, 8.323, 17.709], [9.93, 6.825, 20.306], [1.203, 3.081, 17.608], [1.178, 4.237, 21.4], [6.432, 1.572, 20.296], [2.929, 6.825, 20.304], [6.368, 11.038, 16.609], [10.04, 4.334, 17.566], [2.984, 7.065, 18.149], [6.398, 4.391, 18.006], [6.382, 5.819, 16.563], [4.673, 8.452, 17.732], [4.685, 3.209, 17.737], [6.429, 5.383, 21.825], [4.752, 9.783, 16.089], [6.473, 9.593, 18.002], [6.348, 1.822, 18.203], [4.631, 7.09, 16.116], [9.929, 5.382, 21.828], [3.024, 11.007, 16.555], [2.928, 5.383, 21.827], [7.758, 2.022, 16.142], [10.079, 9.568, 17.458], [1.292, 6.592, 14.212], [4.131, 8.456, 14.858], [8.614, 8.833, 12.182], [4.732, 3.205, 13.965], [8.158, 3.382, 14.598], [8.013, 4.677, 16.108], [1.213, 6.767, 16.279], [3.062, 5.23, 8.782], [0.813, 3.663, 13.684], [8.739, 8.816, 14.529], [3.044, 1.012, 12.81]]}, "run_times": ["melt and quench of 2 cells with the learned potential PET-MAD, 64 runs (157 atoms): 3,216 to 5,076 s each on 4 vCPUs (AMD EPYC).", "r²SCAN relaxation, 128 runs (157 atoms): 80 to 782 s each on 16 vCPUs (AMD EPYC, Intel Xeon).", "HSE06 single point, 4 runs (157 atoms): 375 to 654 s each on 16 vCPUs (AMD EPYC)."]}